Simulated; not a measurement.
{"formula": "Sc2Ru5B2As", "space_group": "P4/mbm", "property": "orbital make-up of the electronic states", "method": {"name": "r²SCAN, with Löwdin's projections of the states", "program": "our DFT code", "known_error": "In our tests on 61 crystals, our DFT code and VASP agreed within 0.05 eV on a centre and 1 point on a share nine times in ten, but another choice of orbitals often changes a share by 10 to 60% of itself, and typically moves a centre by 0.1 eV, or by 0.3 for an early metal's d and 0.7 for a metal's p."}, "notes": ["Our DFT code projects the states on free atoms' orbitals, made orthogonal by Löwdin's method, and our own script averages over energy, so counts and shares are approximate.", "A shell's centre is the mean energy of the middle 80% of its filled states, over all its element's atoms, and its marks are the means around their 10% and 90% points. Its count includes its share of the bonds, so a formally empty shell has one too.", "Energies are from the Fermi level, and states are counted down to −12 eV, or −17 for Sc 3d, B 2p, As 4s and As 4p. A shell may have gaps between its marks, so its centre is a mean and needn't be a level. Weight in a distant band can pull a mark far out, and the centre too.", "Densities of states are of both spins, and are converged to about 5%, except beside narrow peaks and in dips. Those at the Fermi level are averaged over about 0.1 eV, so beside a steep edge they take in its tail.", "The rest of the states lies in shells that aren't named, such as most elements' outer s, or in no orbital, as between the atoms. Most metals' empty p shells aren't projected on, so their neighbours' counts and shares take in part of that weight.", "The d shell of Sc is wide enough to take in part of the neighbours' states, so its weight in the filled states and at the Fermi level can be too high."], "structure": {"cell": {"a": 9.301, "c": 3.006}, "sites": [["Sc", "4g", 0.1734, 0.6734, 0], ["Ru", "2c", 0, 0.5, 0.5], ["Ru", "8j", 0.0713, 0.2118, 0.5], ["B", "4g", 0.3768, 0.8768, 0], ["As", "2a", 0, 0, 0]], "relaxed_in": "r²SCAN", "starting_structure": "a calculated one from the Alexandria database"}, "values": {"filled_shells": {"Sc 3d": {"electrons_per_atom": 1.8, "centre_eV": -2.22, "lower_mark_eV": -5.4, "upper_mark_eV": -0.5}, "Ru 4d": {"electrons_per_atom": 7.3, "centre_eV": -2.46, "lower_mark_eV": -5.3, "upper_mark_eV": -0.6}, "B 2p": {"electrons_per_atom": 2.4, "centre_eV": -3.92, "lower_mark_eV": -5.8, "upper_mark_eV": -1.3}, "As 4s": {"electrons_per_atom": 1.5, "centre_eV": -12.53, "lower_mark_eV": -13.6, "upper_mark_eV": -8.6}, "As 4p": {"electrons_per_atom": 3.4, "centre_eV": -4.93, "lower_mark_eV": -6.9, "upper_mark_eV": -1.8}}, "states_at_the_fermi_level_per_eV_per_atom": 0.54, "mean_states_per_eV_per_atom_in_ranges_from_the_fermi_level": {"−1.5 to 0 eV": 1.03, "−0.3 to 0 eV": 0.72, "0 to 0.3 eV": 0.38, "0 to 1.5 eV": 0.29}, "shares_at_the_fermi_level_percent": {"Ru 4d": 75, "Sc 3d": 10, "B 2p": 4, "As 4p": 2, "the rest": 8}, "states_at_the_fermi_level_per_eV_per_atom_of_its_element": {"Sc 3d": 0.28, "Ru 4d": 0.81, "B 2p": 0.11, "As 4s": 0.011, "As 4p": 0.11}}, "ground_state": {"method": "r²SCAN", "program": "our DFT code", "energy_above_hull_meV_per_atom": 45, "magnetic_order": "none"}, "notes_on_the_results": {"notes": ["Within 1.5 eV of the Fermi level the density of states, per eV and atom and averaged over about 0.1 eV, is highest (1.35) at −1.45 eV. It stays above half of that from −2.03 to −0.08 eV, which reaches beyond those 1.5 eV. Within 1.5 eV of the Fermi level it is lowest (0.21) at +1.20 eV."]}, "run_times": {"this_property": ["Our DFT code, r²SCAN single point with density of states (20 atoms, 192 k-points, 1,078-point k-mesh for the density of states): 92 s on 16 vCPUs (Intel Xeon)."]}}